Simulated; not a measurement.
{"formula": "Nb2Rh5Pt5", "space_group": "C2/m", "property": "orbital make-up of the electronic states", "method": {"name": "r²SCAN, with Löwdin's projections of the states", "program": "our DFT code", "known_error": "In our tests on 61 crystals, our DFT code and VASP agreed within 0.05 eV on a centre and 1 point on a share nine times in ten, but another choice of orbitals often changes a share by 10 to 60% of itself, and typically moves a centre by 0.1 eV, or by 0.3 for an early metal's d and 0.7 for a metal's p."}, "notes": ["Our DFT code projects the states on free atoms' orbitals, made orthogonal by Löwdin's method, and our own script averages over energy, so counts and shares are approximate.", "A shell's centre is the mean energy of the middle 80% of its filled states, over all its element's atoms, and its marks are the means around their 10% and 90% points. Its count includes its share of the bonds, so a formally empty shell has one too.", "Energies are from the Fermi level, and states are counted down to −12 eV, or −17 for Nb 4d. A shell may have gaps between its marks, so its centre is a mean and needn't be a level. Weight in a distant band can pull a mark far out, and the centre too.", "Densities of states are of both spins, and are converged to about 5%, except beside narrow peaks and in dips. Those at the Fermi level are averaged over about 0.1 eV, so beside a steep edge they take in its tail.", "The rest of the states lies in shells that aren't named, such as most elements' outer s, or in no orbital, as between the atoms. Most metals' empty p shells aren't projected on, so their neighbours' counts and shares take in part of that weight.", "These states are calculated without spin–orbit coupling, which would split Pt 5d."], "structure": {"cell": {"a": 11.652, "b": 3.89, "c": 8.748, "beta": 115.72}, "sites": [["Nb", "4i", 0.0867, 0, 0.7509], ["Rh", "2a", 0, 0, 0], ["Rh", "4i", 0.1674, 0, 0.5003], ["Rh", "4i", 0.2588, 0, 0.2564], ["Pt", "2d", 0, 0.5, 0.5], ["Pt", "4i", 0.3342, 0, 0.9972], ["Pt", "4i", 0.4185, 0, 0.7481]], "relaxed_in": "r²SCAN", "starting_structure": "a calculated one from the Alexandria database"}, "values": {"filled_shells": {"Nb 4d": {"electrons_per_atom": 4.0, "centre_eV": -3.53, "lower_mark_eV": -6.2, "upper_mark_eV": -0.9}, "Rh 4d": {"electrons_per_atom": 8.2, "centre_eV": -2.76, "lower_mark_eV": -5.5, "upper_mark_eV": -0.7}, "Pt 5d": {"electrons_per_atom": 8.8, "centre_eV": -3.94, "lower_mark_eV": -6.0, "upper_mark_eV": -1.3}}, "states_at_the_fermi_level_per_eV_per_atom": 0.85, "mean_states_per_eV_per_atom_in_ranges_from_the_fermi_level": {"−1.5 to 0 eV": 1.04, "−0.3 to 0 eV": 0.82, "0 to 0.3 eV": 0.81, "0 to 1.5 eV": 0.68}, "shares_at_the_fermi_level_percent": {"Rh 4d": 56, "Pt 5d": 29, "Nb 4d": 8, "the rest": 7}, "states_at_the_fermi_level_per_eV_per_atom_of_its_element": {"Nb 4d": 0.4, "Rh 4d": 1.14, "Pt 5d": 0.59}}, "ground_state": {"method": "r²SCAN", "program": "our DFT code", "energy_above_hull_meV_per_atom": 5, "magnetic_order": "none"}, "notes_on_the_results": {"notes": ["Within 1.5 eV of the Fermi level the density of states, per eV and atom and averaged over about 0.1 eV, is highest (1.27) at −1.10 eV. Within 1.5 eV of the Fermi level it is lowest (0.44) at +0.70 eV."]}, "run_times": {"this_property": ["Our DFT code, r²SCAN single point with density of states (12 atoms, 10×10×10 k-mesh, 19×19×19 k-mesh for the density of states): 4.4 min on 16 vCPUs (AMD EPYC)."]}}